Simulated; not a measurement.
{"formula": "MgAuZn11", "space_group": "C2/m", "property": "electric field gradients and quadrupole couplings", "method": {"name": "r²SCAN", "program": "dft", "known_error": "These runs use's own PAW data, which differ from the ground state's."}, "notes": ["The gradients are for atoms at rest. Vzz is the tensor's principal value of largest size. A coupling is the size of eQVzz/h, for the isotope's tabulated quadrupole moment Q (Stone, IAEA, INDC(NDS)-0833, 2021). A site's number counts its element's sites in the structure's order.", "Spin–orbit coupling is left out, which can move the gradients at and beside Au. In our tests it moved some heavy elements' by next to nothing, and Bi's in Bi₂Se₃ by over half.", "At Mg, Zn1, Zn2, Zn3 and Zn4, a coarser mesh of k-points may change the gradient by up to a quarter, or by 0.04 × 10²¹ V/m² where it is small."], "caution": "Some of these results are doubtful; see the notes after them.", "structure": {"cell": {"a": 5.299, "b": 12.519, "c": 6.597, "beta": 113.67}, "sites": [["Mg", "2a", 0, 0, 0], ["Au", "2c", 0, 0, 0.5], ["Zn", "2d", 0, 0.5, 0.5], ["Zn", "4e", 0.25, 0.25, 0], ["Zn", "8j", 0.0995, 0.3871, 0.2163], ["Zn", "8j", 0.1871, 0.1761, 0.3518]], "relaxed_in": "r²SCAN", "starting_structure": "a calculated one from the Alexandria database"}, "values": {"sites": {"Mg": {"Vzz_1e21_V_per_m2": -0.42, "asymmetry": 0.57, "isotope": "25Mg", "quadrupole_coupling_size_MHz": 2.02, "highest_NQR_line_MHz": 0.574}, "Au": {"Vzz_1e21_V_per_m2": 7.71, "asymmetry": 0.39, "Vzz_axis": "at 77° to its shortest bond (to Zn)", "isotope": "197Au", "quadrupole_coupling_size_MHz": 102, "highest_NQR_line_MHz": 52.3}, "Zn1": {"Vzz_1e21_V_per_m2": -2.55, "asymmetry": 0.76, "isotope": "67Zn", "quadrupole_coupling_size_MHz": 7.51, "highest_NQR_line_MHz": 2.06}, "Zn2": {"Vzz_1e21_V_per_m2": 2.0, "asymmetry": 0.27, "isotope": "67Zn", "quadrupole_coupling_size_MHz": 5.89, "highest_NQR_line_MHz": 1.74}, "Zn3": {"Vzz_1e21_V_per_m2": -3.46, "asymmetry": 0.58, "isotope": "67Zn", "quadrupole_coupling_size_MHz": 10.2, "highest_NQR_line_MHz": 2.9}, "Zn4": {"Vzz_1e21_V_per_m2": 2.74, "asymmetry": 0.39, "isotope": "67Zn", "quadrupole_coupling_size_MHz": 8.07, "highest_NQR_line_MHz": 2.36}}}, "ground_state": {"method": "r²SCAN", "program": "dft", "energy_above_hull_meV_per_atom": 52, "magnetic_order": "none"}, "notes_on_the_results": {"notes": ["At Au, a coarser mesh of k-points changes the gradient by 9%.", "By Löwdin's projections in the DFT code, Au's d orbitals hold 9.76 electrons, and dxy + dx²−y² − (dxz + dyz)/2 − dz² is −0.02, with z along the axis of Vzz. These counts move charge from anions to cations, so they compare only between sites with like neighbours, and to about 0.03 electron. A positive imbalance makes Vzz more positive, but uneven p orbitals, which aren't counted, often outweigh it.", "The gradient at Au is less sure than the known error says. Those of linear gold(I) were 11 to 38% too small, and those of square-planar gold(III) up to 1.9 mm/s off, most of all where the measured one is near zero."]}, "run_times": {"this_property": ["r²SCAN single point with electric field gradients (13 atoms, 960 k-points): 89 s on 4 vCPUs (Intel Xeon).", "r²SCAN single point with electric field gradients on a coarser k-mesh as a check (13 atoms, 450 k-points): 40 s on 4 vCPUs (Intel Xeon).", "r²SCAN single point (13 atoms, 450 k-points): 16 s on 16 vCPUs (AMD EPYC).", "Together these used 13 vCPU-minutes."]}}